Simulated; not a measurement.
{"formula": "GaNb4Se8", "space_group": "F-43m", "property": "Raman spectrum", "method": {"name": "harmonic modes at Γ, from force constants by displacements in r²SCAN", "program": "The DFT code, with our own scripts for the modes and their symmetries", "known_error": "In our tests on 8 metals, half of 23 measured Raman lines were met within 2.1%, but three were 13 to 15% off; none of those crystals had an imaginary mode at Γ."}, "notes": ["Only a few kinds of bond are examined in naming a mode's motion, so it may also stretch others.", "The lines' areas aren't calculated.", "Scattering by magnons is left out.", "A negative frequency is an imaginary one.", "The k-points can move a metal's low modes far: in our tests a denser mesh raised one by half in one metal, and made a large imaginary one real in another."], "caution": "Some of these results are doubtful; see the notes after them.", "structure": {"cell": {"a": 10.492}, "sites": [["Ga", "4a", 0, 0, 0], ["Nb", "16e", 0.3973, 0.3973, 0.3973], ["Se", "16e", 0.134, 0.134, 0.134], ["Se", "16e", 0.6343, 0.6343, 0.6343]], "relaxed_in": "r²SCAN", "starting_structure": "a measured one from the Crystallography Open Database"}, "values": {"lines_allowed_by_symmetry": 12, "strongest_line_cm-1": null, "strongest_line_percent_of_area": null, "strongest_line_efficiency_1e-9_per_cm_per_sr": null, "total_efficiency_1e-9_per_cm_per_sr": null, "lines": [{"frequency_cm-1": -363, "symmetry": "T2", "kinetic_energy_and_motion": "Nb 75%, Se 25%"}, {"frequency_cm-1": -87, "symmetry": "E", "kinetic_energy_and_motion": "Nb 76%, Se 24%"}, {"frequency_cm-1": 111, "symmetry": "T2", "kinetic_energy_and_motion": "Se 53%, Ga 37%"}, {"frequency_cm-1": 152, "symmetry": "E", "kinetic_energy_and_motion": "Se 99%"}, {"frequency_cm-1": 172, "symmetry": "T2", "kinetic_energy_and_motion": "Se 94%"}, {"frequency_cm-1": 205, "symmetry": "A1", "kinetic_energy_and_motion": "Se 83%, Nb 17%"}, {"frequency_cm-1": 209, "symmetry": "E", "kinetic_energy_and_motion": "Se 77%, Nb 23%; stretches Nb–Se"}, {"frequency_cm-1": 214, "symmetry": "T2", "kinetic_energy_and_motion": "Se 57%, Nb 40%; stretches Nb–Se"}, {"frequency_cm-1": 226, "symmetry": "A1", "kinetic_energy_and_motion": "Se 72%, Nb 28%"}, {"frequency_cm-1": 231, "symmetry": "T2", "kinetic_energy_and_motion": "Ga 50%, Se 45%; stretches Ga–Se"}, {"frequency_cm-1": 287, "symmetry": "A1", "kinetic_energy_and_motion": "Nb 55%, Se 45%; stretches Nb–Se"}, {"frequency_cm-1": 290, "symmetry": "T2", "kinetic_energy_and_motion": "Se 67%, Nb 32%; stretches Nb–Se"}], "optical_modes_by_where_symmetry_allows_them": {"Raman": "3A1 + 3E", "Raman and infrared": "6T2", "neither Raman nor infrared": "3T1"}}, "ground_state": {"method": "r²SCAN", "program": "dft", "energy_above_hull_meV_per_atom": 10, "magnetic_order": "ferromagnetic", "kind_of_order_is_decided_in_this_method": false}, "notes_on_the_results": {"notes": ["In frozen waves, with the same functional and other k-points, the mode nearest to the one at 363i cm⁻¹ lies at 200i, so that frequency is doubtful.", "In frozen waves, with the same functional and other k-points, the mode nearest to the one at 87i cm⁻¹ lies at 13i, so that frequency is doubtful.", "In r²SCAN the crystal has no gap, so any laser would be in resonance.", "Unless it comes from the unevenness of this run's forces, an imaginary frequency means that in r²SCAN the crystal would distort along that vibration. Moving the atoms along the vibration at 363i cm⁻¹ would lower the space group to R3m or Imm2, or further, depending on how its components are combined.", "The forces are far from proportional to the displacements, so these frequencies are rough.", "Its harmonic spectrum, by frozen waves, has a mode of 200i cm⁻¹ at Γ, so the crystal may distort at 0 K, and all of this is for the undistorted structure. r²SCAN can invent an imaginary mode in a magnetic metal: in our test it gave a stable ferromagnet (hcp Co) a large one, in two programs. But 13% of the modes in its spectrum are imaginary, against 1% in that test.", "The remaining notes are on the crystal's structure and ground state.", "The magnetic order is undecided, since the lowest states are too close to rank with confidence. DFT often gives a metal weak moments that the real one lacks, so this one's may not be real."]}, "run_times": {"this_property": ["r²SCAN finite-difference Γ-point phonons with their ground state (13 atoms, 7×7×7 k-mesh, spin-polarised): 35 min on 16 vCPUs (AMD EPYC)."]}}